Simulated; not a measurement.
{"formula": "PbSe2", "space_group": "Pa-3", "property": "self-trapping of a carrier as a small polaron", "of": {"carrier": "hole"}, "method": {"name": "r²SCAN+rVV10 supercell at one k-point, searched from several distortions in PBEsol, with the carrier's self-interaction avoided by taking its energy from an orbital of the distorted, neutral cell and its forces from a run with a twentieth of it", "program": "VASP 6.6.1, with our DFT code for the permittivities", "known_error": "In 34 cases in oxides and halides, of which only three were free holes, it agreed with measurement on whether a carrier traps itself."}, "notes": ["A starting distortion around a single atom was calculated for Se and Pb.", "The values leave out spin–orbit coupling.", "The remaining notes are on the crystal's structure and ground state.", "The ground state's two gaps alone don't show whether spin–orbit coupling has inverted the bands.", "Without spin–orbit coupling, the gap in r²SCAN+rVV10 of a compound of Pb, Bi or Po can be far wider than the real one, as it is in PbTe and Bi₂Te₃.", "With spin–orbit coupling a gap in r²SCAN+rVV10 is usually too narrow, unless the bands are inverted, so it needn't be nearer the real one than the gap without."], "caution": "The crystal's structure or ground state is in some doubt; see the notes after the results.", "structure": {"cell": {"a": 7.179}, "sites": [["Pb", "4a", 0, 0, 0], ["Se", "8c", 0.4048, 0.4048, 0.4048]], "relaxed_in": "r²SCAN+rVV10", "starting_structure": "a calculated one from the Open Quantum Materials Database"}, "values": {"trapping_energy_eV": 0.0}, "ground_state": {"method": "r²SCAN+rVV10", "program": "our DFT code", "energy_above_hull_meV_per_atom": 67, "magnetic_order": "none"}, "repeats": [{"of": "the study of self-trapping", "report": ["Self-trapping wasn't repeated, since no localised state was found."]}], "notes_on_the_results": {"notes": ["The supercell has 48 atoms, and its images lie 12.4 Å apart. In that cell, at one mean-value k-point, away from Γ, VASP relaxed five starting distortions with PBEsol, in which none bound the hole, and then the likeliest of them with r²SCAN+rVV10. In r²SCAN+rVV10, at that k-point, the undistorted cell's highest filled orbital is 75% on Se and 25% on Pb, counting only what lies within spheres about the atoms.", "No self-trapped hole was found. From the likeliest starting structure it spread too far to count as localised in both functionals, even when the forces that it exerts on the atoms were artificially increased. So the trapping energy is given as 0. A large polaron, wider than the cell, isn't ruled out.", "The remaining notes are on the crystal's structure and ground state.", "Another structure of this formula, one from the Materials Project in space group I4/mcm, lies 37 meV per atom below the crystal."]}, "run_times": {"this_property": ["Our DFT code, r²SCAN single point, 2 runs (12 atoms): 8 s (32 k-points) and 10 s (108 k-points) on 4 vCPUs (AMD EPYC).", "Our DFT code, r²SCAN single point with band energies, 3 runs (12 atoms, 54 k-points): from 10 s (bands at 7 k-points) to 17 s (bands at 36 k-points) on 4 vCPUs (AMD EPYC), summing to 40 s.", "Our DFT code, r²SCAN DFPT Γ-point phonons, permittivity and Born charges with their ground state (12 atoms, 54 k-points, 6×6×6 k-mesh for the density and further k-points of its own for the field's response): 64 s on 16 vCPUs (AMD EPYC)."]}}